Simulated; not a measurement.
{"reaction": "SiHMe(OEt)2 → SiMe(OEt)2 + H", "what": "Loss of H from diethoxy(methyl)silane (DEMS) as a radical, in the gas", "ligands": {"Me": "methyl", "OEt": "ethoxo"}, "about": "Each species is calculated as one uncharged molecule in vacuum, in its lowest form found, whatever its form in a real solid, liquid or vapour. Molecules are chosen to fill series, and some have never been made.", "method": {"program": "The DFT code, in Gaussian basis sets, with all electrons and scalar relativity (X2C).", "structures": "Shapes, conformers and spins were searched with the learned potential OrbMol-v2. The lowest few of each spin were then relaxed in PBE0-D3(BJ), which also gave the harmonic vibrations. That used x2c-TZVPPall on C and H, and the energies' basis on other atoms.", "energies": "Single points on those structures, each with a search for lower electronic states, in x2c-TZVPPall (quadruple zeta from K on) with added diffuse functions, and with no counterpoise correction. Open shells are unrestricted, and so is a singlet where that lowers it. Each species has the spin that is lowest in ωB97M-V, which is the main method. ωB97M(2) is a double hybrid.", "CCSD(T)": "On restricted Hartree–Fock orbitals, in x2c-TZVPPall, plus MP2's change on going to x2c-QZVPPall with added diffuse functions. Hf to Hg instead have cc-pwCVTZ-PP and cc-pwCVQZ-PP, with core potentials. The valence is correlated, with any shells just under it, and the rest is frozen. It isn't extrapolated to a complete basis.", "thermal_terms": "An ideal gas at 1 bar, of rigid rotors with PBE0-D3(BJ)'s unscaled harmonic vibrations. The entropy of modes under about 100 cm⁻¹ is damped by Grimme's formula. Only one conformer counts, so entropies and free energies of floppy molecules are rough. All the methods share these terms, and the spin–orbit shift.", "charges_and_bond_orders": "Intrinsic charges and spin populations come from the DFT code's own form of intrinsic atomic orbitals, and bond orders are Wiberg–Mayer indices in similar orbitals.", "spin_orbit_coupling": "Only degenerate radicals' first-order lowering is counted, from their PBE0 orbitals, or for a free atom from the DFT code's built-in PBE atom."}, "check_against_measurements": "On 36 measured main-group bond enthalpies (nearly all to H, halogens or alkyls, and none of them to Ga or In), ωB97M-V is off by a mean of 10 kJ/mol (3.1%), and passes the marks that were set beforehand. Its changes between like molecules are 18% off, and 40 of the 40 clear ones have the right sign. The other methods' mean errors are PBE0-D3(BJ) 4.7% on 39, r²SCAN-D4 5.4% on 39, ωB97M(2) 3.3%, CCSD(T) 3.3% on 38. Cases that the two ωB97M functionals were probably fitted to don't count for those.", "check_of_the_search": "Of 139 random reactions that were searched again, with 2.5 times the effort and other random starts, 0 of 263 species and 2 of 32 saddles came out over 4 kJ/mol lower. The largest fall in a barrier was 41 kJ/mol (13%). The reaction enthalpies moved by a mean of 0.1 kJ/mol (0.04%). That leaves out 1 whose repeat hadn't ended.", "products_less_reactants": {"enthalpy_at_298_K_kJ_per_mol": {"ωB97M-V": 405.6, "PBE0-D3(BJ)": 378.8, "r²SCAN-D4": 379.5, "ωB97M(2)": 401.8, "CCSD(T)": 402.2}, "agreement": "The 5 values agree on its sign. They span 27 kJ/mol, or 7% of ωB97M-V's.", "its_parts_kJ_per_mol": {"ωB97M-V electronic energy": 423.9, "spin–orbit shift": 0.0, "PBE0-D3(BJ) zero-point energy": -25.1, "heating to 298 K": 6.8}, "PBE0-D3(BJ)_entropy_at_298_K_J_per_mol_K": 122, "ωB97M-V_Gibbs_energy_at_1_bar_kJ_per_mol": {"298 K": 369, "500 K": 344, "700 K": 319}, "D3(BJ)_dispersion's_part_of_PBE0's_value_kJ_per_mol": 4.0}, "the_broken_bond_in_PBE0-D3(BJ)": {"ligand": "H", "distances_Å": {"Si–H": 1.483}, "bond_order": 0.88, "relaxed_force_constant_N_per_m": 283, "ligand's_intrinsic_charge_e": -0.18, "ligand's_Bader_charge_e": -0.69, "electronic_energy_to_part_the_unrelaxed_fragments_kJ_per_mol": 401, "their_relaxation_afterwards_kJ_per_mol": {"the rest": -5, "the ligand": 0}}, "ceilings_on_the_rate": {"method": "A rough ceiling, as no path was searched: the equilibrium constant, times the rate at which the two products would rejoin if every collision of hard spheres 5 Å across did so, and at most kT/h. A barrier to rejoining, a change of spin or the need to line up makes the real rate lower, perhaps by powers of ten. It's the forward rate alone, in the high-pressure limit, so a small molecule at a reactor's pressure can be far slower, and a surface far faster. The rates aren't checked against measurements, and an error of 10 kJ/mol changes one 8-fold at 300 °C. The methods share their entropies, whose error can be tenfold too, and isn't in the spread.", "200 °C": {"log10_of_the_rate_per_s": {"ωB97M-V": -27.8, "PBE0-D3(BJ)": -24.8, "r²SCAN-D4": -24.9, "ωB97M(2)": -27.4, "CCSD(T)": -27.4}, "spread_across_methods_in_powers_of_ten": 3.0, "in_ωB97M-V": {"set_by": "the products' parting", "ΔH_kJ_per_mol": 408, "log10_of_the_prefactor_of_exp(−ΔH/RT)_per_s": 17.2}}, "300 °C": {"log10_of_the_rate_per_s": {"ωB97M-V": -20.0, "PBE0-D3(BJ)": -17.6, "r²SCAN-D4": -17.6, "ωB97M(2)": -19.7, "CCSD(T)": -19.7}, "spread_across_methods_in_powers_of_ten": 2.4, "in_ωB97M-V": {"set_by": "the products' parting", "ΔH_kJ_per_mol": 409, "log10_of_the_prefactor_of_exp(−ΔH/RT)_per_s": 17.3}}, "400 °C": {"log10_of_the_rate_per_s": {"ωB97M-V": -14.5, "PBE0-D3(BJ)": -12.5, "r²SCAN-D4": -12.5, "ωB97M(2)": -14.2, "CCSD(T)": -14.3}, "spread_across_methods_in_powers_of_ten": 2.1, "in_ωB97M-V": {"set_by": "the products' parting", "ΔH_kJ_per_mol": 410, "log10_of_the_prefactor_of_exp(−ΔH/RT)_per_s": 17.3}}}, "species": [{"species": "SiHMe(OEt)2", "name": "diethoxy(methyl)silane (DEMS)", "formula": "C5H14O2Si", "spin": "singlet", "starts_relaxed": {"by the learned potential": 32, "by DFT, until clearly higher": 3}, "in_PBE0-D3(BJ)": {"bonds_to_the_centre": [{"ligand": "H", "count": 1, "distances_Å": {"Si–H": 1.483}, "bond_order": 0.88, "relaxed_force_constant_N_per_m": 283, "ligand's_intrinsic_charge_e": -0.18}, {"ligand": "Me", "count": 1, "distances_Å": {"Si–C": 1.854}, "bond_order": 0.87, "relaxed_force_constant_N_per_m": 303, "ligand's_intrinsic_charge_e": -0.3}, {"ligand": "OEt", "count": 2, "distances_Å": {"Si–O": 1.643}, "bond_order": 0.77, "relaxed_force_constant_N_per_m": 458, "ligand's_intrinsic_charge_e": -0.46}], "angles_degrees": {"C–Si–H": [113], "C–Si–O": [106, 113], "H–Si–O": [103, 110], "O–Si–O": [112]}, "centre's_charge_e": {"intrinsic": 1.4, "Bader": 3.04}, "dipole_moment_D": 1.0, "highest_filled_level_eV": -7.96, "orbital_gap_eV": 7.8, "zero_point_energy_kJ_per_mol": 493.8, "entropy_at_298_K_J_per_mol_K": 449, "strongest_harmonic_infrared_bands_[cm⁻¹,km/mol]": [[887, 146], [898, 170], [1147, 297], [1159, 141], [2222, 143]], "atoms_Å": "Si 0.000 0.000 0.000; H 0.789 1.248 0.144; C -1.074 -0.366 1.466; H -1.750 0.471 1.650; H -1.687 -1.254 1.299; H -0.472 -0.524 2.362; C -1.792 0.534 -3.500; C -0.605 0.524 -2.570; O -1.027 0.142 -1.274; H -2.551 1.233 -3.147; H -1.486 0.833 -4.505; H -2.243 -0.458 -3.557; H -0.143 1.518 -2.530; H 0.157 -0.174 -2.935; C 0.502 -3.017 -1.652; C 0.914 -2.543 -0.276; O 1.145 -1.149 -0.242; H 0.388 -4.103 -1.660; H 1.259 -2.746 -2.390; H -0.448 -2.570 -1.950; H 1.846 -3.027 0.027; H 0.153 -2.823 0.463"}}, {"species": "SiMe(OEt)2", "name": "diethoxo(methyl)silicon", "formula": "C5H13O2Si", "spin": "doublet", "⟨S²⟩_in_ωB97M-V": 0.751, "starts_relaxed": {"by the learned potential": 32, "by DFT, until clearly higher": 3}, "in_PBE0-D3(BJ)": {"bonds_to_the_centre": [{"ligand": "Me", "count": 1, "distances_Å": {"Si–C": 1.86}, "bond_order": 0.92, "relaxed_force_constant_N_per_m": 286, "ligand's_intrinsic_charge_e": -0.27}, {"ligand": "OEt", "count": 2, "distances_Å": {"Si–O": 1.646}, "bond_order": 0.83, "relaxed_force_constant_N_per_m": 437, "ligand's_intrinsic_charge_e": -0.45}], "angles_degrees": {"C–Si–O": [106], "O–Si–O": [113]}, "centre's_charge_e": {"intrinsic": 1.17, "Bader": 2.32}, "centre's_intrinsic_spin_population": 0.76, "dipole_moment_D": 1.38, "highest_filled_level_eV": -5.32, "orbital_gap_eV": 3.69, "zero_point_energy_kJ_per_mol": 468.8, "entropy_at_298_K_J_per_mol_K": 457, "strongest_harmonic_infrared_bands_[cm⁻¹,km/mol]": [[978, 97], [1138, 253], [1160, 276], [1181, 101], [3135, 96]], "atoms_Å": "Si 0.000 0.000 0.000; C -1.611 -0.348 0.862; H -2.378 -0.634 0.142; H -1.491 -1.152 1.589; H -1.939 0.553 1.386; C -0.112 2.280 -3.198; C 0.623 1.776 -1.981; O -0.299 1.220 -1.064; H -0.625 1.460 -3.703; H -0.856 3.025 -2.912; H 0.585 2.739 -3.902; H 1.369 1.026 -2.274; H 1.159 2.598 -1.494; C 3.199 0.455 2.270; C 2.441 0.723 0.994; O 1.075 0.406 1.179; H 4.252 0.719 2.150; H 3.134 -0.599 2.540; H 2.786 1.045 3.089; H 2.860 0.128 0.172; H 2.531 1.778 0.713"}}, {"species": "H", "name": "hydrogen atom", "formula": "H", "smiles": "[H]", "spin": "doublet", "⟨S²⟩_in_ωB97M-V": 0.75}], "run_times": ["search over shapes, conformers and spins, with the learned potential OrbMol-v2, 2 runs (21 to 22 atoms): 78 to 84 s each on 4 vCPUs (AMD EPYC).", "PBE0-D3(BJ) relaxations and vibrations, in the DFT code, 2 runs (21 to 22 atoms): 119 to 150 s each on 8 vCPUs (AMD EPYC).", "single points in four functionals, with PBE0's charges and bond orders, in the DFT code, 2 runs (21 to 22 atoms): 63 to 76 s each on 8 vCPUs (AMD EPYC).", "PBE0-D3(BJ) relaxations and vibrations, in the DFT code (1 atoms): 4 s on 4 vCPUs (Intel Xeon).", "single points in four functionals, with PBE0's charges and bond orders, in the DFT code (1 atoms): 7 s on 4 vCPUs (Intel Xeon).", "CCSD(T) in a triple-zeta basis, and MP2 in a quadruple-zeta one, in the DFT code, 2 runs (21 to 22 atoms): 186 to 1,400 s each on 32 vCPUs (AMD EPYC).", "CCSD(T) in a triple-zeta basis, and MP2 in a quadruple-zeta one, in the DFT code, in which at least one calculation stopped for want of memory (21 atoms): 106 s on 16 vCPUs (AMD EPYC).", "CCSD(T) in a triple-zeta basis, and MP2 in a quadruple-zeta one, in the DFT code (1 atoms): 2 s on 4 vCPUs (AMD EPYC).", "PBE0-D3(BJ) single points of the two unrelaxed fragments, in the DFT code (21 atoms): 10 s on 4 vCPUs (AMD EPYC)."]}